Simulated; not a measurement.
{"formula": "Mn4FeO8", "space_group": "C2/m", "property": "a calculation that gave no result", "of": {"calculation": "magnetocrystalline anisotropy", "settings": {"functional": "r2SCAN", "self-consistent": false}}, "method": {"name": "magnetocrystalline anisotropy, for the crystal as relaxed in r²SCAN+U (U = 1.7 eV on Mn and 2.5 eV on Fe)", "program": "dft"}, "notes": ["The remaining notes are on the crystal's structure and ground state.", "In our tests on oxides, the gap in r²SCAN with a U missed measured ones by 0.5 eV on average, and was about as often too wide as too narrow.", "r²SCAN+U can choose the wrong magnetic order, or give one to a crystal that really has none."], "structure": {"cell": {"a": 10.406, "b": 5.741, "c": 6.092, "beta": 123.7}, "sites": [["Mn", "2a", 0, 0, 0], ["Mn", "2d", 0, 0.5, 0.5], ["Mn", "4e", 0.25, 0.25, 0], ["Fe", "2b", 0, 0.5, 0], ["O", "4i", 0.2588, 0, 0.2154], ["O", "4i", 0.2644, 0, 0.809], ["O", "8j", 0.0288, 0.2463, 0.8051]], "relaxed_in": "r²SCAN+U (U = 1.7 eV on Mn and 2.5 eV on Fe)", "starting_structure": "a calculated one from the Materials Project"}, "ground_state": {"method": "r²SCAN+U", "program": "dft", "energy_above_hull_meV_per_atom": 92, "magnetic_order": "ferrimagnetic"}, "notes_on_the_results": {"notes": ["The anisotropy is not settled, since the spins' response to spin–orbit coupling comes out unstable. An unstable response may be the method's fault, or the calculated collinear order may be no minimum."]}, "run_times": {"this_calculation": ["r²SCAN single point with force-theorem magnetic anisotropy, stopped by an error, 3 runs (13 atoms, 5×5×5 k-mesh, spin-polarised): 25 to 47 s each on 16 vCPUs (AMD EPYC), summing to 1.7 min."]}}